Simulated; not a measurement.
{"formula": "Sr2IrAu3Ge4", "space_group": "P-4m2", "property": "electric field gradients and quadrupole couplings", "method": {"name": "r²SCAN", "program": "dft", "known_error": "These runs use's own PAW data, which differ from the ground state's."}, "notes": ["The gradients are for atoms at rest. Vzz is the tensor's principal value of largest size. A coupling is the size of eQVzz/h, for the isotope's tabulated quadrupole moment Q (Stone, IAEA, INDC(NDS)-0833, 2021). A site's number counts its element's sites in the structure's order.", "Spin–orbit coupling is left out, which can move the gradients at and beside Ir and Au. In our tests it moved some heavy elements' by next to nothing, and Bi's in Bi₂Se₃ by over half."], "caution": "Some of these results are doubtful; see the notes after them.", "values": {"sites": {"Sr": {"Vzz_1e21_V_per_m2": -1.15, "asymmetry": 0.42, "isotope": "87Sr", "quadrupole_coupling_size_MHz": 8.46, "highest_NQR_line_MHz": 1.39}, "Ir": {"Vzz_1e21_V_per_m2": -3.98, "asymmetry": 0.0, "isotope": "191Ir", "quadrupole_coupling_size_MHz": 78.4, "highest_NQR_line_MHz": 39.2}, "Au1": {"Vzz_1e21_V_per_m2": 10.1, "asymmetry": 0.0, "Vzz_axis": "along c", "isotope": "197Au", "quadrupole_coupling_size_MHz": 134, "highest_NQR_line_MHz": 67.1}, "Au2": {"Vzz_1e21_V_per_m2": -3.71, "asymmetry": 0.55, "Vzz_axis": "along c (towards a neighbouring Ge)", "isotope": "197Au", "quadrupole_coupling_size_MHz": 49.0, "highest_NQR_line_MHz": 25.7}, "Ge1": {"Vzz_1e21_V_per_m2": -9.28, "asymmetry": 0.0, "isotope": "73Ge", "quadrupole_coupling_size_MHz": 44.0, "highest_NQR_line_MHz": 7.33}, "Ge2": {"Vzz_1e21_V_per_m2": -9.12, "asymmetry": 0.0, "isotope": "73Ge", "quadrupole_coupling_size_MHz": 43.2, "highest_NQR_line_MHz": 7.21}, "Ge3": {"Vzz_1e21_V_per_m2": -4.34, "asymmetry": 0.75, "isotope": "73Ge", "quadrupole_coupling_size_MHz": 20.6, "highest_NQR_line_MHz": 3.27}}}, "structure": {"cell": {"a": 4.428, "c": 10.612}, "sites": [["Sr", "2g", 0, 0.5, 0.2475], ["Ir", "1a", 0, 0, 0], ["Au", "1b", 0.5, 0.5, 0], ["Au", "2g", 0, 0.5, 0.6373], ["Ge", "1c", 0.5, 0.5, 0.5], ["Ge", "1d", 0, 0, 0.5], ["Ge", "2g", 0, 0.5, 0.8803]], "relaxed_in": "r²SCAN", "starting_structure": "a calculated one from the Alexandria database"}, "ground_state": {"method": "r²SCAN", "program": "dft", "energy_above_hull_meV_per_atom": 73, "magnetic_order": "none"}, "notes_on_the_results": {"notes": ["At Au2, a coarser mesh of k-points changes the gradient by 10%.", "By Löwdin's projections in the DFT code, Au1's d orbitals hold 9.56 electrons, and dxy + dx²−y² − (dxz + dyz)/2 − dz² is −0.01, with z along the axis of Vzz; Au2's d orbitals hold 9.55 electrons, and dxy + dx²−y² − (dxz + dyz)/2 − dz² is 0.00, with z along the axis of Vzz. These counts move charge from anions to cations, so they compare only between sites with like neighbours, and to about 0.03 electron. A positive imbalance makes Vzz more positive, but uneven p orbitals, which aren't counted, often outweigh it.", "The gradient at Au1 and Au2 is less sure than the known error says. Those of linear gold(I) were 11 to 38% too small, and those of square-planar gold(III) up to 1.9 mm/s off, most of all where the measured one is near zero.", "The gradient at Ir is less sure than the known error says.", "At Sr, Ir, Ge1, Ge2 and Ge3, a coarser mesh of k-points may change the gradient by up to a quarter, or by 0.04 × 10²¹ V/m² where it is small."]}, "run_times": {"this_property": ["r²SCAN single point with electric field gradients (10 atoms, 1,960 k-points): 3.6 min on 4 vCPUs (Intel Xeon).", "r²SCAN single point with electric field gradients on a coarser k-mesh as a check (10 atoms, 968 k-points): 99 s on 4 vCPUs (Intel Xeon).", "r²SCAN single point (10 atoms, 512 k-points): 32 s on 4 vCPUs (AMD EPYC).", "Together these used 23 vCPU-minutes."]}}